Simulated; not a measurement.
{"formula": "Mn2O3", "space_group": "Pbca", "property": "relaxed structure and ground state", "method": {"name": "HSEsol", "program": "dft", "in_general": "The crystal is relaxed with density functional theory in a plane-wave PAW code, using HSEsol, a hybrid of PBEsol with a quarter of exact exchange at short range, with spin. DFT starts from a learned potential's guess (PET-MAD or PET-OMat) where that lies near the starting structure, and from the starting structure too where the guess goes far. A few collinear magnetic orders are tried wherever a moment survives, and the relaxation keeps the starting symmetry unless such an order lowers it. All this is at 0 K, for perfectly ordered crystals, without zero-point energy, spin–orbit coupling, a Hubbard U or long-range dispersion forces. Here r²SCAN relaxes each crystal first and searches its magnetic orders. HSEsol then relaxes it again on a coarser k-mesh, and its energy is corrected to the usual mesh by the change that r²SCAN shows between the two. In HSE06, where we tested it, that leaves an error of about 2 meV per atom in an insulator, and up to 20 in a metal. Where both functionals give a crystal no moments and a gap of over 0.15 eV, and r²SCAN shows that the coarser mesh displaces its structure, that is corrected in the same way.", "caveats": ["HSEsol keeps HSE06's screening length, which HSE06's authors chose partly by its agreement with 13 solids' measured band gaps, and this crystal may have been among them."]}, "values": {"volume_Å3_per_atom": 10.14, "density_g_per_cm3": 5.17, "formation_energy_eV_per_atom": -2.0, "band_gap_eV": 2.21, "least_direct_gap_eV": 2.23, "magnetic_order": "antiferromagnetic", "net_spin_moment_μB_per_formula_unit": 0.0, "largest_atomic_spin_moment_μB": 3.33}, "structure": {"cell": {"a": 9.324, "b": 9.376, "c": 9.282}, "sites": [["Mn", "4a", 0, 0, 0], ["Mn", "4b", 0, 0, 0.5], ["Mn", "8c", 0.0137, 0.2448, 0.2173], ["Mn", "8c", 0.2133, 0.0022, 0.7554], ["Mn", "8c", 0.2418, 0.7147, 0.008], ["O", "8c", 0.0738, 0.6215, 0.1504], ["O", "8c", 0.084, 0.1261, 0.8604], ["O", "8c", 0.1186, 0.6485, 0.4209], ["O", "8c", 0.1412, 0.1517, 0.5948], ["O", "8c", 0.145, 0.5807, 0.8807], ["O", "8c", 0.1567, 0.0882, 0.1398]], "relaxed_in": "HSEsol", "starting_structure": "a measured one from the Crystallography Open Database", "before_relaxation": {"space_group": "Pbca", "cell": {"a": 9.405, "b": 9.423, "c": 9.416}, "sites": [["Mn", "4a", 0, 0, 0], ["Mn", "4b", 0, 0, 0.5], ["Mn", "8c", 0.0059, 0.2475, 0.2152], ["Mn", "8c", 0.2147, 0.0013, 0.753], ["Mn", "8c", 0.2456, 0.7149, 0.0046], ["O", "8c", 0.0805, 0.6276, 0.1492], ["O", "8c", 0.0851, 0.1299, 0.8557], ["O", "8c", 0.1241, 0.6469, 0.4196], ["O", "8c", 0.1343, 0.1471, 0.5869], ["O", "8c", 0.1443, 0.5824, 0.8745], ["O", "8c", 0.1503, 0.0847, 0.133]]}}, "measured": ["Measured at an unlisted temperature: a = 9.405 Å, b = 9.423 Å and c = 9.416 Å (Geller, Acta Crystallographica B, 1971; COD 9007520). The relaxed volume is 2.8% smaller. In the measured cell, the relaxed fractional coordinates put every atom within 0.11 Å of its measured place."], "notes_on_the_results": {"notes": ["Relaxed Mn₂O₃: space group Pbca, 80 atoms in the primitive cell, 10.14 Å³ per atom, 5.17 g/cm³", "Neighbours: Mn1 and Mn2 have 6 O at 1.90 to 2.13 Å [MnO₆ octahedron, uneven bonds, angles 83 to 97°]. Mn3 has 6 O (5 at 1.87 to 2.11 and 1 at 2.39 Å). Mn4 has 6 O at 1.83 to 2.27 Å. Mn5 has 6 O (4 at 1.85 to 1.95 and 2 at 2.23 to 2.28 Å). O1, O4 and O6 have 4 Mn at 1.83 to 2.23 Å. O2, O3 and O5 have 4 Mn (3 at 1.90 to 2.00 and 1 at 2.27 to 2.39 Å). The shortest Mn–Mn distance is 3.01 Å.", "Formation energy: −2.000 eV per atom, from antiferromagnetic δ-Mn (space group Im-3m, not its usual form) and O₂ molecules.", "Magnetism: antiferromagnetic, with no net moment. Spins are opposed in all of the Mn3–Mn5 pairs at 3.01 Å and in none of the Mn1–Mn4 pairs at 3.02 Å. The moments within atomic spheres, whose radii are about 0.4 of each atom's shortest bond and so grow with it, are Mn2 ±3.29, Mn1 ±3.33, Mn5 ±3.22, Mn3 ±3.27, Mn4 ±3.18, O3 ±0.06, O4 ±0.09, O6 ±0.09, O2 ±0.04, O1 ±0.04 μB. r²SCAN searched the magnetic orders from 52 collinear starts, and its best with opposed spins was then relaxed in HSEsol, as were parallel spins. In HSEsol it lies 23 meV per Mn below them. In r²SCAN itself, the best order with opposed spins lies 8.8 meV per Mn below parallel spins. The parallel state has little or no gap there.", "r²SCAN had relaxed the crystal to 10.40 Å³ per atom.", "Band gap (HSEsol): 2.21 eV, indirect, from the zone-boundary point k = (0.5, 0, 0) to Γ. The least direct gap is 2.23 eV, at Γ. On this structure r²SCAN's gap is 0.63 eV, and direct. Here k is in the reciprocal axes of the conventional cell."]}, "run_times": {"this_calculation": ["The learned potential PET-OMat, first guess at the structure, which DFT may not use (80 atoms): 12 s on 4 vCPUs (Intel Xeon).", "r²SCAN single point, 65 runs (80 atoms, spin-polarised): from 23 s (3×3×3 k-mesh, light settings) to 3.5 min (54 k-points) on 16 vCPUs, summing to 62 min.", "r²SCAN single point, 2 runs (80 atoms, 2 k-points, spin-polarised): 37 to 41 s each on 4 vCPUs (AMD EPYC).", "r²SCAN relaxation, 15 runs (80 atoms, spin-polarised): from 1.9 min (3×3×3 k-mesh, 8 steps) to 10 min (54 k-points, 2 steps) on 16 vCPUs, summing to 60 min.", "HSEsol single point, 4 runs (80 atoms, 2 k-points, spin-polarised): 6.8 to 10 min each on 32 vCPUs, summing to 35 min.", "PBEsol+U single point, 4 runs (80 atoms, 4 k-points, spin-polarised): 54 to 69 s each on 4 vCPUs (AMD EPYC), summing to 4.2 min.", "PBEsol+U search for the lowest filling of the orbitals, 2 runs (80 atoms, 4 k-points, spin-polarised, light settings): 2.4 to 4.1 min each on 4 vCPUs (AMD EPYC).", "HSEsol relaxation, 2 runs (80 atoms, 2 k-points, spin-polarised, 8 steps): 25 to 26 min each on 32 vCPUs (AMD EPYC).", "r²SCAN single point with band energies, 2 runs (80 atoms, 54 k-points, spin-polarised): 4.1 min (bands at 10 k-points) and 5.2 min (bands at 47 k-points) on 16 vCPUs (Intel Xeon).", "HSEsol single point with band energies (80 atoms, 4 k-points, bands at 1 k-point, spin-polarised): 12 min on 32 vCPUs (AMD EPYC).", "Together these used 88 vCPU-hours."]}}